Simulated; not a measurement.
{"formula": "Lu2Co3Si5", "space_group": "C2/c", "property": "Bader charges", "method": {"name": "r²SCAN, with Bader's analysis of the density", "program": "our DFT code", "known_error": "In our tests on over 100 crystals, our DFT code's and VASP's mean charges of an element differed by 0.01 e in the median, and by about 0.3 e at most, in perchlorates, where our DFT code's match a calculation with all the electrons."}, "notes": ["Sites are numbered by element in the order of the structure's list, and are given only where an element's atoms differ by 0.05 e or more.", "A Bader charge is not an oxidation state: in a salt it's usually smaller, and in an alloy it also counts how the atoms share the space.", "Our own script averages the atoms' charges, and gives any maximum of the density on a bond between two like atoms of a non-metal or metalloid to those atoms.", "Electrons between the atoms, as in an electride, count as an atom's unless the density has a maximum there.", "The remaining notes are on the crystal's structure and ground state.", "r²SCAN can give a metal moments that are too large, or that the real one lacks, and can choose the wrong order."], "caution": "The crystal's structure or ground state is in some doubt; see the notes after the results.", "structure": {"cell": {"a": 10.533, "b": 11.246, "c": 5.4, "beta": 118.3}, "sites": [["Lu", "8f", 0.2327, 0.1374, 0.2354], ["Co", "4e", 0, 0.5034, 0.25], ["Co", "8f", 0.098, 0.139, 0.6274], ["Si", "4e", 0, 0.0128, 0.25], ["Si", "4e", 0, 0.2712, 0.25], ["Si", "4e", 0, 0.7126, 0.25], ["Si", "8f", 0.1654, 0.402, 0.1668]], "relaxed_in": "r²SCAN", "starting_structure": "a calculated one from the Materials Project"}, "values": {"mean_charges_e": {"Lu": 1.64, "Co": -0.85, "Si": -0.15}, "charges_of_unlike_sites_e": {"Co1": -0.48, "Co2": -1.03, "Si1": 0.17, "Si2": -0.25, "Si3": -0.06, "Si4": -0.3}, "mean_basin_volumes_Å3": {"Lu": 13.3, "Co": 13.8, "Si": 14.5}}, "ground_state": {"method": "r²SCAN", "program": "our DFT code", "energy_above_hull_meV_per_atom": 0, "magnetic_order": "ferromagnetic", "kind_of_order_is_decided_in_this_method": false}, "notes_on_the_results": {"notes": ["The remaining notes are on the crystal's structure and ground state.", "The crystal's relaxation began in space group Ibam with 20 atoms in the primitive cell, and didn't keep that symmetry.", "The magnetic order is undecided, since an order that lay near or below parallel spins in rougher runs has no final run on this structure."]}, "run_times": {"this_property": ["Our DFT code, r²SCAN single point with Bader charges (40 atoms, 192 k-points, spin-polarised): 23 min on 16 vCPUs (Intel Xeon)."]}}